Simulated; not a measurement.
{"formula": "Ta6FeRu5", "space_group": "Immm", "property": "Bader charges", "method": {"name": "r²SCAN, with Bader's analysis of the density", "program": "our DFT code", "known_error": "In our tests on over 100 crystals, our DFT code's and VASP's mean charges of an element differed by 0.01 e in the median, and by about 0.3 e at most, in perchlorates, where our DFT code's match a calculation with all the electrons."}, "notes": ["Sites are numbered by element in the order of the structure's list, and are given only where an element's atoms differ by 0.05 e or more.", "A Bader charge is not an oxidation state: in a salt it's usually smaller, and in an alloy it also counts how the atoms share the space.", "Our own script averages the atoms' charges, and gives any maximum of the density on a bond between two like atoms of a non-metal or metalloid to those atoms.", "Electrons between the atoms, as in an electride, count as an atom's unless the density has a maximum there.", "The values leave out spin–orbit coupling.", "The remaining notes are on the crystal's structure and ground state.", "r²SCAN puts the magnetic metals Cr, Fe and Co too low in energy beside many of their compounds, so one that has been made can seem unstable, most of all where that element is among its competing phases.", "r²SCAN can give a metal moments that are too large, or that the real one lacks, and can choose the wrong order."], "caution": "The crystal's structure or ground state is in some doubt; see the notes after the results.", "structure": {"cell": {"a": 4.422, "b": 6.297, "c": 13.377}, "sites": [["Ta", "4g", 0, 0.2382, 0], ["Ta", "8l", 0, 0.2566, 0.3383], ["Fe", "2b", 0, 0.5, 0.5], ["Ru", "2c", 0.5, 0.5, 0], ["Ru", "4i", 0, 0, 0.1766], ["Ru", "4j", 0.5, 0, 0.3354]], "relaxed_in": "r²SCAN", "starting_structure": "a calculated one from the Alexandria database"}, "values": {"mean_charges_e": {"Ta": 1.12, "Fe": -0.55, "Ru": -1.23}, "charges_of_unlike_sites_e": {"Ta1": 1.03, "Ta2": 1.16, "Ru1": -1.28, "Ru2": -1.28, "Ru3": -1.16}, "mean_basin_volumes_Å3": {"Ta": 13.7, "Fe": 13.3, "Ru": 18.1}}, "ground_state": {"method": "r²SCAN", "program": "our DFT code", "energy_above_hull_meV_per_atom": 51, "magnetic_order": "antiferromagnetic", "kind_of_order_is_decided_in_this_method": false}, "notes_on_the_results": {"notes": ["The remaining notes are on the crystal's structure and ground state.", "The magnetic order is undecided, since the lowest states are too close to rank with confidence."]}, "run_times": {"this_property": ["Our DFT code, r²SCAN single point with Bader charges (24 atoms, 240 k-points, spin-polarised): 91 s on 16 vCPUs (AMD EPYC)."]}}